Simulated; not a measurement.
{"formula": "NiRhZn6", "space_group": "Fmmm", "property": "relaxed structure and formation energy", "method": {"name": "r²SCAN", "program": "dft", "known_error": "On alloys and other crystals with few anions or none in our tests, it missed measured formation enthalpies by 0.05 eV per atom and volumes by 1.5% on average. Its competing phases and elements may have used any of our builds. Put on one zero, their energies agreed within 0.13 meV per atom in nine of ten, but about one magnetic run in fifty ended in another state."}, "notes": ["A learned potential took the relaxation's first steps, and DFT finished it. No distortion of lower symmetry was looked for, except any that an order of spins or orbitals brings, so the crystal may be unstable against one.", "The hull is built from a list of measured and predicted phases of these elements, in the same method. Most of those were relaxed by a learned potential and then loosely by DFT, which in a few left the potential's cell as it was.", "In our tests the cohesive energies of 22 transition metals missed by 0.4 eV per atom on average, and a compound carries its elements' errors in proportion.", "The states at the Fermi level are averaged over about 0.1 eV.", "A label such as Zn1 counts that element's sites, in the structure's order.", "The formation energy is relative to ferromagnetic fcc Ni, fcc Rh and hcp Zn.", "Our list of phases has no other structure of this formula, so none was compared."], "values": {"formation_energy_eV_per_atom": -0.198, "energy_above_hull_meV_per_atom": 97, "cohesive_energy_eV_per_atom": 2.56, "band_gap_eV": 0.0, "states_at_fermi_level_per_eV_per_atom": 0.34, "unenhanced_sommerfeld_coefficient_mJ_per_K2_per_mol_of_atoms": 0.8, "density_g_per_cm3": 8.7, "volume_Å3_per_atom": 13.22, "magnetic_order": "none", "dimensions_of_bonding": 3, "is_polar": false, "nearest_neighbours_Å": {"Zn–Zn": 2.53, "Ni–Zn": 2.6, "Rh–Zn": 2.6}, "neighbours": {"Ni": "10 Zn (8 at 2.60 and 2 at 2.65 Å) and 2 Rh at 2.74 Å [cuboctahedron]", "Rh": "10 Zn (8 at 2.60 and 2 at 2.69 Å) and 2 Ni at 2.74 Å [cuboctahedron]", "Zn1": "1 Ni at 2.65 Å, 10 Zn (4 at 2.66, 4 at 2.68 and 2 at 2.74 Å) and 1 Rh at 2.69 Å [cuboctahedron]", "Zn2": "8 Zn at 2.53 to 2.80 Å, 2 Ni at 2.60 Å and 2 Rh at 2.60 Å [cuboctahedron]"}, "lowest_mixture_of_other_formulas": [{"formula": "RhZn3", "space_group": "I4/mmm", "share_of_atoms": 0.5, "formation_energy_eV_per_atom": -0.386, "structure_is_from": "Alexandria"}, {"formula": "Ni16Zn53", "space_group": "Cmce", "share_of_atoms": 0.466, "formation_energy_eV_per_atom": -0.201, "structure_is_from": "the Materials Project"}, {"formula": "NiZn", "space_group": "P4/mmm", "share_of_atoms": 0.034, "formation_energy_eV_per_atom": -0.254, "structure_is_from": "the Materials Project"}], "energy_above_that_mixture_meV_per_atom": 97}, "structure": {"cell": {"a": 5.482, "b": 7.227, "c": 10.677}, "sites": [["Ni", "4a", 0, 0, 0], ["Rh", "4b", 0, 0, 0.5], ["Zn", "8i", 0, 0, 0.248], ["Zn", "16j", 0.25, 0.25, 0.1187]], "relaxed_in": "r²SCAN", "before_relaxation": {"source": "a calculated one from the Alexandria database", "space_group": "Fmmm", "cell": {"a": 5.538, "b": 7.501, "c": 10.693}, "sites": [["Ni", "4a", 0, 0, 0], ["Rh", "4b", 0, 0, 0.5], ["Zn", "8i", 0, 0, 0.2473], ["Zn", "16j", 0.25, 0.25, 0.1188]]}}, "notes_on_the_results": {"notes": ["No lower state came from starting with parallel or opposed spins."]}, "run_times": {"relaxation_and_ground_state": ["The learned potential PET-OMat, first guess at the structure, which DFT may not use (8 atoms): 7 s on 4 vCPUs (AMD EPYC).", "r²SCAN single point, 7 runs (8 atoms): from 8 s (320 k-points, light settings) to 22 s (972 k-points) on 4 vCPUs, summing to 94 s.", "r²SCAN single point, 4 runs (16 atoms, spin-polarised, light settings): from 11 s (160 k-points) to 18 s (180 k-points) on 16 vCPUs (AMD EPYC), summing to 51 s.", "r²SCAN relaxation, 2 runs (8 atoms): 13 s (384 k-points, 6 steps) and 15 s (972 k-points, 4 steps) on 16 vCPUs (AMD EPYC).", "r²SCAN single point with band energies (8 atoms, 432 k-points, bands at 332 k-points): 9 s on 16 vCPUs (AMD EPYC).", "Together these used 30 vCPU-minutes."]}}